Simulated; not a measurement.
{"formula": "K3CrO3F3", "space_group": "R3", "property": "refractive index and optical absorption", "method": {"name": "r²SCAN by independent particles, moved to HSE06's gap, without excitons, local fields, phonons or spin–orbit coupling", "program": "dft", "known_error": "In our tests on 54 crystals with direct gaps over 1.2 eV, it missed the refractive index measured below the gap by 3% on average, while Abbe numbers were about a quarter too high, and absorption near the edge was often only half the measured."}, "notes": ["The chromate ion also absorbs light below this gap, by an excitation within the ion, so the gap is no edge of absorption. The onsets and the Abbe number are then too high, and the index too low.", "The onsets share the error of HSE06's gap. We have no test on chromates, and in our tests on 35 oxides of other early transition metals with wide gaps, HSE06 lay 1.0 eV above the measured edge of absorption on average.", "Coordinates of k are in the reciprocal axes of the conventional cell.", "The remaining notes are on the crystal's structure and ground state.", "In a chromate or an alkali metal's vanadate, the gap in r²SCAN can be too wide, as four were by 15 to 23% in our tests."], "structure": {"cell": {"a": 6.138, "c": 14.656}, "sites": [["K", "3a", 0, 0, 0], ["K", "3a", 0, 0, 0.247], ["K", "3a", 0, 0, 0.5089], ["Cr", "3a", 0, 0, 0.7584], ["O", "9b", 0.0641, 0.4697, 0.4716], ["F", "9b", 0.1297, 0.7278, 0.328]], "relaxed_in": "r²SCAN", "starting_structure": "a guess, made by putting other elements into a known structure and scaling its cell"}, "values": {"refractive_index_at_long_wavelengths": 1.74, "electronic_permittivity": 3.03, "refractive_index_at_589_nm": 1.8, "refractive_index_at_589_nm_by_polarisation": {"across c": 1.89, "along c": 1.62}, "birefringence_at_long_wavelengths": 0.22, "birefringence_at_589_nm": 0.27, "abbe_number": 15, "onset_of_direct_absorption_at_1_per_μm_eV": 4.11, "onset_above_band_gap_eV": 0.1, "onset_of_direct_absorption_at_10_per_μm_eV": 4.17, "direct_absorption_at_589_nm_per_μm": 0, "efficiency_of_an_ideal_solar_cell_0.5_μm_thick_by_direct_absorption_percent": 0.0}, "ground_state": {"method": "r²SCAN", "program": "dft", "energy_above_hull_meV_per_atom": 71, "magnetic_order": "none"}, "notes_on_the_results": {"notes": ["Every transition is moved up by 1.23 eV, which makes the least direct gap 4.03 eV, as in HSE06. That is also its band gap, to within 0.02 eV.", "The transition across r²SCAN's least direct gap, at the zone-boundary point k = (0, 0, 1.5), is forbidden or nearly so: its Kane energy 2|p|²/m is under 0.01 eV. No transition at that point up to 3.0 eV higher has a mean Kane energy of 1 eV.", "Some polarisation reaches 1 per μm at 4.11 eV, and at 4.22 eV all of them do, a spread of 0.11 eV. By axis, it is first reached at 4.11 eV across c and 4.22 eV along c.", "Up to 11 eV, the mean ε₂, smoothed by 0.1 eV, has 7 peaks, of which the lowest in energy and the most prominent are 7.5 at 4.4 eV, 3.7 at 5.3 eV, 3.7 at 8.1 eV and 5.1 at 8.9 eV."]}, "run_times": {"this_property": ["HSE06 single point (10 atoms, 4×4×4 k-mesh): 18 s on 16 vCPUs (Intel Xeon).", "r²SCAN single point with independent-particle optics (10 atoms, 5×5×5 k-mesh, 79 bands, k·p interpolation between the k-points): 48 s on 4 vCPUs (Intel Xeon).", "r²SCAN single point with independent-particle optics (10 atoms, 5×5×5 k-mesh, 1 k-point for the optics, 23 empty bands): 21 s on 4 vCPUs (Intel Xeon).", "Together these used 9.4 vCPU-minutes."]}}